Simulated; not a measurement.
{"formula": "LiNbO3", "space_group": "R3c", "property": "relaxed structure and ground state", "method": {"name": "vdW-DF-cx", "program": "VASP 6.6.1", "in_general": "The crystal is relaxed with density functional theory in VASP, a plane-wave PAW code, using vdW-DF-cx, a nonlocal van der Waals functional, with spin. DFT starts from a learned potential's guess (PET-MAD or PET-OMat) where that lies near the starting structure, and from the starting structure too where the guess goes far. A few collinear magnetic orders are tried wherever a moment survives, and the relaxation keeps the starting symmetry unless such an order lowers it. All this is at 0 K, for perfectly ordered crystals, without zero-point energy, spin–orbit coupling or a Hubbard U. VASP gives the energies, forces and stresses, and our own optimiser moves the atoms and the cell, with the stress corrected for the finite cutoff."}, "structure": {"cell": {"a": 5.147, "c": 13.856}, "sites": [["Li", "6a", 0, 0, 0], ["Nb", "6a", 0, 0, 0.2178], ["O", "18b", 0.0458, 0.344, 0.2818]], "relaxed_in": "vdW-DF-cx", "starting_structure": "a measured one from the Crystallography Open Database", "before_relaxation": {"space_group": "R3c", "cell": {"a": 5.151, "c": 13.865}, "sites": [["Li", "6a", 0, 0, 0], ["Nb", "6a", 0, 0, 0.2171], ["O", "18b", 0.0478, 0.3428, 0.2812]]}}, "values": {"volume_Å3_per_atom": 10.6, "density_g_per_cm3": 4.63, "formation_energy_eV_per_atom": -2.669, "band_gap_eV": 3.5, "least_direct_gap_eV": 3.54, "magnetic_order": "none"}, "measured": ["Measured at 300 K: a = 5.151 Å and c = 13.865 Å (Boysen and Altorfer, Acta Crystallographica B, 1994; COD 2101175). The relaxed volume is 0.2% smaller. In the measured cell, the relaxed fractional coordinates put every atom within 0.02 Å of its measured place."], "notes_on_the_results": {"notes": ["Relaxed LiNbO₃: space group R3c, 10 atoms in the primitive cell, 10.60 Å³ per atom, 4.63 g/cm³", "Neighbours: Li has 6 O (3 at 2.05 and 3 at 2.24 Å) [LiO₆ octahedron, angles 75 to 109°]. Nb has 6 O (3 at 1.89 and 3 at 2.12 Å) [NbO₆ octahedron, uneven bonds, angles 80 to 100°]. O has 2 Nb at 1.89 and 2.12 Å and 2 Li at 2.05 and 2.24 Å. The shortest Li–Nb distance is 3.02 Å, Li–Li 3.76 Å and Nb–Nb 3.76 Å.", "Formation energy: −2.669 eV per atom, from bcc Li (space group Im-3m), bcc Nb (space group Im-3m) and O₂ molecules.", "Magnetism: no moments survive from a start with parallel spins.", "Band gap (vdW-DF-cx): 3.50 eV, indirect, from a point near k = (0, 0, 0.43) to a point near k = (0.21, 0.39, 1). The least direct gap is 3.54 eV, at Γ. Here k is in the reciprocal axes of the conventional cell."]}, "run_times": {"this_calculation": ["VASP, vdW-DF-cx single point, 2 runs (10 atoms): 54 s (4×4×4 k-mesh, spin-polarised, light settings) and 86 s (6×6×6 k-mesh) on 16 vCPUs (AMD EPYC).", "The learned potential PET-OMat, finite-difference Hessian to precondition DFT's relaxation (10 atoms): 9 s on 4 vCPUs (Intel Xeon).", "VASP, vdW-DF-cx relaxation (10 atoms, 4×4×4 k-mesh, 4 steps): 2.0 min on 16 vCPUs (AMD EPYC).", "VASP, vdW-DF-cx single point with band energies (10 atoms, 108 k-points, bands at 96 k-points): 61 s on 16 vCPUs (Intel Xeon).", "Together these used 86 vCPU-minutes."]}}